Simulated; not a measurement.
{"formula": "Hf6Cr5Si7", "space_group": "Pnma", "property": "relaxed structure and formation energy", "method": {"name": "r²SCAN", "program": "dft", "known_error": "On magnetic metals in our tests, it missed measured formation enthalpies by 0.08 eV per atom and volumes by 2% on average. Its competing phases and elements may have used any of our builds. Put on one zero, their energies agreed within 0.13 meV per atom in nine of ten, but about one magnetic run in fifty ended in another state."}, "notes": ["A learned potential took the relaxation's first steps, and DFT finished it. No distortion of lower symmetry was looked for, except any that an order of spins or orbitals brings, so the crystal may be unstable against one.", "In our tests the cohesive energies of 22 transition metals missed by 0.4 eV per atom on average, and a compound carries its elements' errors in proportion.", "The states at the Fermi level are averaged over about 0.1 eV.", "A label such as Hf1 counts that element's sites, in the structure's order.", "The formation energy is relative to hcp Hf, antiferromagnetic bcc Cr and diamond Si.", "Our list of phases has no other structure of this formula, so none was compared.", "r²SCAN puts the magnetic metals Cr, Fe and Co too low in energy beside many of their compounds, so one that has been made can seem unstable, most of all where that element is among its competing phases. In our tests, the formation energies of CoSb, Co₂P, Zr₂Co, HfCo₂, FeGe, FeSi and Cr₃Si lay about 0.1 to 0.2 eV per atom above measured ones, but those of Pt's alloys with Cr or Fe (CrPt₃, FePt, FePt₃ and Fe₃Pt) lay about as far below.", "r²SCAN can give a metal moments that are too large, or that the real one lacks, and can choose the wrong order."], "caution": "Some of these results are doubtful; see the notes after them.", "structure": {"cell": {"a": 16.394, "b": 5.13, "c": 13.215}, "sites": [["Hf", "4c", 0.0344, 0.25, 0.1505], ["Hf", "4c", 0.057, 0.25, 0.7673], ["Hf", "4c", 0.063, 0.25, 0.5289], ["Hf", "4c", 0.2088, 0.25, 0.3194], ["Hf", "4c", 0.3248, 0.25, 0.968], ["Hf", "4c", 0.3517, 0.25, 0.6826], ["Cr", "4c", 0.4393, 0.25, 0.1388], ["Cr", "8d", 0.1326, 0.0036, 0.9607], ["Cr", "8d", 0.1888, 0.0031, 0.6633], ["Si", "4c", 0.193, 0.25, 0.1102], ["Si", "4c", 0.2176, 0.25, 0.819], ["Si", "4c", 0.2372, 0.25, 0.5196], ["Si", "4c", 0.376, 0.25, 0.3005], ["Si", "4c", 0.4868, 0.25, 0.5487], ["Si", "8d", 0.0621, 0.5062, 0.3412]], "relaxed_in": "r²SCAN", "before_relaxation": {"source": "a calculated one from the Materials Project", "space_group": "Pnma", "cell": {"a": 16.293, "b": 5.092, "c": 13.224}, "sites": [["Hf", "4c", 0.0351, 0.25, 0.1498], ["Hf", "4c", 0.0565, 0.25, 0.7689], ["Hf", "4c", 0.0624, 0.25, 0.529], ["Hf", "4c", 0.21, 0.25, 0.3183], ["Hf", "4c", 0.3239, 0.25, 0.968], ["Hf", "4c", 0.3504, 0.25, 0.6826], ["Cr", "4c", 0.4363, 0.25, 0.1442], ["Cr", "8d", 0.1302, 0.013, 0.9603], ["Cr", "8d", 0.1855, 0.0005, 0.6613], ["Si", "4c", 0.1949, 0.25, 0.1072], ["Si", "4c", 0.2147, 0.25, 0.8189], ["Si", "4c", 0.2419, 0.25, 0.52], ["Si", "4c", 0.3747, 0.25, 0.3061], ["Si", "4c", 0.4846, 0.25, 0.5483], ["Si", "8d", 0.0615, 0.5036, 0.3409]]}}, "values": {"formation_energy_eV_per_atom": -0.6, "energy_above_hull_meV_per_atom": 28, "cohesive_energy_eV_per_atom": 5.5, "band_gap_eV": 0.0, "states_at_fermi_level_per_eV_per_atom": 0.51, "unenhanced_sommerfeld_coefficient_mJ_per_K2_per_mol_of_atoms": 1.21, "density_g_per_cm3": 9.13, "volume_Å3_per_atom": 15.44, "magnetic_order": "antiferromagnetic", "kind_of_order_is_decided_in_this_method": true, "net_moment_μB_per_formula_unit": 0.0, "formation_energy_with_spin_orbit_eV_per_atom": -0.601, "band_gap_with_spin_orbit_eV": 0.0, "states_at_fermi_level_with_spin_orbit_per_eV_per_atom": 0.51, "dimensions_of_bonding": 3, "is_polar": false, "nearest_neighbours_Å": {"Cr–Si": 2.38, "Hf–Si": 2.64}, "neighbours": {"Hf1": "7 Si at 2.65 to 2.92 Å, 4 Hf (2 at 3.16 and 2 at 3.20 Å) and 5 Cr (1 at 3.19, 2 at 3.24 and 2 at 3.37 Å)", "Hf2": "6 Si at 2.69 to 2.82 Å, 6 Cr (2 at 2.86, 2 at 3.08 and 2 at 3.11 Å) and 4 Hf (1 at 3.15, 2 at 3.16 and 1 at 3.43 Å)", "Hf3": "5 Si (2 at 2.81, 1 at 2.86 and 2 at 2.95 Å), 5 Cr (2 at 2.95 and 3 at 3.00 Å) and 5 Hf (1 at 3.15, 2 at 3.26 and 2 at 3.38 Å)", "Hf4": "7 Si at 2.69 to 2.83 Å, 2 Cr at 2.96 Å and 4 Hf (2 at 3.28 and 2 at 3.29 Å)", "Hf5": "6 Si at 2.64 to 2.86 Å, 5 Cr (2 at 2.90, 1 at 2.93 and 2 at 3.40 Å) and 4 Hf (2 at 3.26 and 2 at 3.28 Å)", "Hf6": "7 Si at 2.82 to 2.86 Å, 4 Cr (2 at 2.97 and 2 at 3.22 Å) and 5 Hf (2 at 3.20, 2 at 3.29 and 1 at 3.43 Å)", "Cr1": "3 Si (1 at 2.38 and 2 at 2.42 Å), 2 Cr at 2.49 Å and 7 Hf at 2.93 to 3.19 Å [icosahedron]", "Cr2": "6 Si at 2.49 to 2.71 Å, 2 Cr at 2.53 and 2.60 Å and 6 Hf at 3.11 to 3.46 Å", "Cr3": "4 Si at 2.42 to 2.47 Å, 3 Cr (1 at 2.49, 1 at 2.53 and 1 at 2.60 Å) and 5 Hf at 2.86 to 3.00 Å [icosahedron]", "Si1": "4 Cr (2 at 2.44 and 2 at 2.55 Å) and 5 Hf at 2.65 to 2.86 Å", "Si2": "4 Cr (2 at 2.46 and 2 at 2.65 Å) and 5 Hf at 2.64 to 2.84 Å", "Si3": "4 Cr (2 at 2.42 and 2 at 2.62 Å) and 5 Hf (1 at 2.69, 2 at 2.84 and 2 at 2.86 Å)", "Si4": "5 Cr (1 at 2.38, 2 at 2.47 and 2 at 2.49 Å) and 4 Hf (1 at 2.68, 1 at 2.75 and 2 at 2.82 Å)", "Si5": "4 Cr (2 at 2.62 and 2 at 2.71 Å), 5 Hf at 2.69 to 2.92 Å and 2 Si at 2.90 Å", "Si6": "1 Cr at 2.42 Å, 2 Si at 2.50 and 2.63 Å and 7 Hf at 2.73 to 2.95 Å"}, "lowest_mixture_of_other_formulas": [{"formula": "HfCrSi", "space_group": "P4/nmm", "share_of_atoms": 0.611, "formation_energy_eV_per_atom": -0.609, "structure_is_by_analogy": true}, {"formula": "Hf2Cr4Si5", "space_group": "Ibam", "share_of_atoms": 0.204, "formation_energy_eV_per_atom": -0.472, "structure_is_from": "the Materials Project"}, {"formula": "HfSi", "space_group": "Pnma", "share_of_atoms": 0.185, "formation_energy_eV_per_atom": -0.857, "structure_is_from": "the Materials Project"}], "energy_above_that_mixture_meV_per_atom": 28}, "notes_on_the_results": {"notes": ["The values with spin–orbit coupling rest on a further run, with no atom moved and the spins started along c. All the others leave it out. The coupling's change in the states at the Fermi level is only rough, above all near a band's edge, since its tetrahedra aren't corrected for the bands' curvature.", "The hull is built from a list of measured and predicted phases of these elements, in the same method. Most of those were relaxed by a learned potential and then loosely by DFT, which in a few left the potential's cell as it was. Where a further search of such a phase's structure and magnetic order ended lower and lowers the hull, that result counts.", "The relaxed crystal is itself among the listed phases, one from the Materials Project, and the Materials Project or the COD lists a sample in its space group.", "In its magnetic order, a distortion strains the crystal by up to 0.2% and shifts atoms by up to 0.07 Å, which is averaged out in the structure that is given."]}, "run_times": {"relaxation_and_ground_state": ["The learned potential PET-OMat, first guess at the structure, which DFT may not use (72 atoms): 12 s on 4 vCPUs (AMD EPYC).", "r²SCAN single point, 106 runs: from 76 s (72 atoms, 48 k-points, light settings) to 51 min (144 atoms, 24 k-points, spin-polarised, light settings) on 16 vCPUs, summing to 20 h.", "r²SCAN relaxation, 7 runs (spin-polarised): from 5.6 min (72 atoms, 40 k-points, 5 steps) to 27 min (72 atoms, 40 k-points, 10 steps) on 16 vCPUs (Intel Xeon), summing to 1.8 h.", "r²SCAN single point (72 atoms, 48 k-points, spin-polarised, light settings): 63 min on 16 vCPUs (AMD EPYC).", "r²SCAN single point with band energies (72 atoms, 80 k-points, bands at 90 k-points, spin-polarised): 35 min on 16 vCPUs (Intel Xeon).", "r²SCAN single point with density of states (72 atoms, 20 k-points, 160-point k-mesh for the density of states, spin-polarised): 9.9 min on 16 vCPUs (Intel Xeon).", "r²SCAN+SOC single point with density of states (72 atoms, 20 k-points, 160-point k-mesh for the density of states): 57 min on 16 vCPUs (Intel Xeon).", "Together these used 394 vCPU-hours."]}}